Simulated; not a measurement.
{"molecule": "Fe(CO)2(NO)", "what": "The cross section and rate for the ionisation of dicarbonyl(nitrosyl)iron by electrons, with its polarisability, in the gas", "formula": "C2FeNO3", "ligands": {"CO": "carbonyl", "NO": "nitrosyl"}, "about": "Each species is calculated as one molecule in vacuum, in its lowest form found. Molecules are chosen to fill series, and some have never been made.", "series": ["The ions of M(CO)2(NO), in the gas", "The ions of Fe(CO)2L (L neutral), in the gas", "The ions of Fe(CO)ₙ(NO), in the gas", "The ions of Fe(CO)2(NO)ₙ, in the gas"], "method": {"structure": "The lowest form found of the neutral, a doublet, from starts that the learned potential OrbMol-v2 proposed. It was relaxed in ωB97X-D3(BJ), in PySCF.", "cross_section": "The binary-encounter-Bethe (BEB) model of Kim and Rudd (Phys. Rev. A 50, 3954), a formula with no fitted constant, on the binding and kinetic energies of Hartree–Fock orbitals from PySCF 2.15.1. Those are in def2-TZVP. The level with the largest share (82%) of the orbital that ωB97X-D3(BJ)'s ion lacks is moved to ωB97M-V's vertical ionisation energy, as is any that lies above that, and the others keep Hartree–Fock's energies, which are often too deep. The rates depend strongly on those levels, so they're rougher than the peak. It's the total over all the ions that a collision gives, but leaves out excitation followed by autoionisation. Orbitals of like energies are listed together. Atoms beyond Ne have that basis uncontracted, and SBKJC core potentials, after Huo and Kim (Chem. Phys. Lett. 319, 576). Ionisation from those cores is left out.", "on_G₀W₀'s_levels": "The same sum, on ωB97X-D3(BJ)'s orbitals in that basis, with their binding energies from PySCF's G₀W₀ (density-fitted, by analytic continuation), and with no level moved. Each estimates a band of the photoelectron spectrum, without spin–orbit coupling, though beyond about 20 eV a real band often breaks up into satellites. Levels that DFT puts deeper than 40 eV only keep DFT's energies, and are marked so. A level's make-up is Löwdin's, in the free atoms' orbitals. Each spin has levels of its own, which only roughly stand for the ion's multiplets.", "dipole_and_polarisability": "ωB97M-V without its VV10 term, in PySCF, with all electrons in x2c-TZVPPall and diffuse functions. The polarisability is the electronic part alone, from the dipole in small static fields."}, "checks_against_measurements": ["On 1 measured peak cross section of a transition metal's compound, BEB on Hartree–Fock's levels is off by 0.30 Å² (2.0%), but that is too few to judge. BEB on G₀W₀'s levels is off by 9.7%.", "The rates, and the cross sections away from the peak, aren't checked.", "On 23 measured first photoelectron bands of transition metals' compounds (mostly closed shells), G₀W₀ is off by a mean of 0.25 eV (2.6%) and at most 0.7 eV, which passes the limit of 5% that was set beforehand. Their deeper levels aren't checked.", "On 16 measured polarisabilities (of hydrides, halides, three metallocenes and OsO4), ωB97M-V is off by a mean of 0.31 Å³ (3.6%), which passes the limit of 6% that was set beforehand, as do its trends. It had no case like this one, so this counts as unchecked."], "doubts": ["Some of these results are doubtful; see the notes after them."], "vertical_ionisation_energy_eV": {"ωB97M-V": 7.64, "PBE0-D3(BJ)": 7.79, "r²SCAN-D4": 8.0, "B2GP-PLYP-D3(BJ)": 7.72, "CCSD(T)": 7.63}, "Hartree–Fock_orbitals_[binding_eV,kinetic_eV,electrons]": [[7.1, 49.4, 1, "moved to the ionisation energy"], [10.3, 62.6, 2], [12.2, 163.9, 1], [13.3, 80.8, 1], [13.5, 54.6, 1], [14.4, 120.1, 1], [15.1, 81.4, 1], [16.2, 165.5, 1], [16.5, 135.1, 1], [17.4, 53.9, 2], [17.5, 68.3, 1], [17.8, 52.9, 3], [17.9, 76.1, 1], [18.5, 58.0, 2], [18.8, 171.8, 1], [18.9, 55.5, 2], [19.1, 116.0, 1], [19.2, 56.2, 2], [19.6, 97.9, 1], [20.1, 126.1, 1], [22.5, 73.2, 3], [22.8, 66.5, 1], [23.3, 81.8, 1], [26.9, 72.7, 1], [39.2, 72.6, 1], [41.7, 77.8, 5], [69.3, 102.1, 3], [80.3, 104.9, 2], [82.1, 105.7, 1], [110.6, 55.7, 1], [120.4, 56.7, 1], [309.8, 436.1, 4], [424.9, 602.0, 2], [561.9, 794.4, 6]], "BEB_cross_section_Å²": {"8 eV": 0.032, "10 eV": 0.223, "12 eV": 0.537, "15 eV": 1.09, "20 eV": 2.37, "30 eV": 5.46, "50 eV": 8.7, "70 eV": 9.95, "100 eV": 10.4, "200 eV": 9.32, "500 eV": 6.08, "1000 eV": 3.86}, "its_peak": {"eV": 102, "Å²": 10.4}, "BEB_rate_coefficient_for_Maxwellian_electrons_m³_per_s": {"kT = 2 eV": {"value": 3e-16, "with_the_methods'_highest_and_lowest_ionisation_energies": [2.5e-16, 3e-16]}, "kT = 3 eV": {"value": 1.8e-15, "with_the_methods'_highest_and_lowest_ionisation_energies": [1.6e-15, 1.8e-15]}, "kT = 5 eV": {"value": 1e-14, "with_the_methods'_highest_and_lowest_ionisation_energies": [9.8e-15, 1e-14]}, "kT = 10 eV": {"value": 5.6e-14, "with_the_methods'_highest_and_lowest_ionisation_energies": [5.5e-14, 5.6e-14]}}, "on_G₀W₀'s_levels": {"G₀W₀_levels_[binding_eV,kinetic_eV,electrons,make-up]": [[7.6, 109.7, 1, "56% Fe 3d"], [7.9, 158.0, 1, "88% Fe 3d"], [8.4, 73.1, 1, "39% O 2p, 38% N 2p"], [8.5, 78.3, 1, "39% N 2p, 38% O 2p"], [9.1, 143.4, 2, "63% Fe 3d"], [9.7, 175.6, 1, "93% Fe 3d"], [10.4, 172.3, 2, "85% Fe 3d"], [14.4, 61.6, 1, "46% O 2p, 42% N 2p"], [14.5, 52.4, 1, "51% O 2p, 40% N 2p"], [15.2, 55.4, 1, "39% C 2s, 29% C 2p"], [15.4, 74.7, 1, "26% C 2s, 25% Fe 3d"], [15.7, 69.3, 1, "34% O 2p"], [16.0, 56.8, 3, "49% O 2p, 22% N 2p"], [16.4, 55.2, 8, "65% O 2p, 27% C 2p"], [16.5, 63.0, 1, "38% O 2p"], [16.9, 64.2, 1, "43% O 2p"], [19.5, 70.0, 4, "52% O 2p, 20% C 2s"], [20.4, 73.4, 1, "36% N 2s, 20% O 2s"], [22.1, 74.8, 1, "40% N 2s, 22% O 2s"], [34.3, 75.1, 1, "48% O 2s, 26% N 2s"], [35.4, 78.8, 5, "56% O 2s"], [61.6, 102.5, 3, "99% Fe 3p", "DFT's"], [65.3, 104.0, 3, "99% Fe 3p", "DFT's"], [97.0, 55.7, 1, "97% Fe 3s", "DFT's"], [100.5, 56.2, 1, "97% Fe 3s", "DFT's"], [283.4, 435.4, 4, "100% C 1s", "DFT's"], [394.8, 601.4, 2, "100% N 1s", "DFT's"], [525.5, 793.7, 6, "100% O 1s", "DFT's"]], "BEB_cross_section_Å²": {"8 eV": 0.0232, "10 eV": 0.411, "12 eV": 0.996, "15 eV": 1.81, "20 eV": 3.94, "30 eV": 7.83, "50 eV": 11.6, "70 eV": 13.0, "100 eV": 13.4, "200 eV": 11.9, "500 eV": 7.68, "1000 eV": 4.86}, "its_peak": {"eV": 98, "Å²": 13.4}, "BEB_rate_coefficient_for_Maxwellian_electrons_m³_per_s": {"kT = 2 eV": 5e-16, "kT = 3 eV": 3e-15, "kT = 5 eV": 1.6e-14, "kT = 10 eV": 8.2e-14}, "agreement": "Its first level, at 7.57 eV, is 1% below ωB97M-V's vertical ionisation energy. Its peak is 29% above that on Hartree–Fock's levels, and its rate at kT = 3 eV is 68% above theirs."}, "in_ωB97M-V": {"dipole_moment_D": 2.37, "mean_polarisability_Å³": 12.5}, "atoms_in_ωB97X-D3(BJ)_Å": "Fe 0.000 0.000 0.000; C 1.571 -0.770 0.734; O 2.514 -1.177 1.215; C -0.766 -1.026 -1.400; O -1.273 -1.590 -2.243; N -0.666 1.490 0.551; O -1.119 2.507 0.927", "notes_on_the_results": {"doubts": ["In ωB97M-V, Fe(CO)2(NO) is a mixture of spins (⟨S²⟩ is 1.94, against 0.75 for a pure doublet), and no energy is corrected for that.", "In ωB97M-V, Fe(CO)2(NO)⁺ at the neutral's structure is a mixture of spins (⟨S²⟩ is 2.86, against 2.00 for a pure triplet), and no energy is corrected for that."]}, "run_times": ["ωB97X-D3(BJ) relaxations of a neutral species, with its vibrations, and its single points in four functionals and with spin–orbit coupling, and its ions at that structure, its Hartree–Fock orbitals and its dipole in small fields, in PySCF (7 atoms): 2,497 s on 8 vCPUs (AMD EPYC).", "ωB97X-D3(BJ) single points of a neutral and its cation, with the neutral's Hartree–Fock orbitals and G0W0 levels, in PySCF (7 atoms): 251 s on 4 vCPUs (Intel Xeon)."]}